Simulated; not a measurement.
{"formula": "Ti3IrPd2", "space_group": "P4/mmm", "property": "altermagnetism and spin splitting", "method": {"name": "r²SCAN", "program": "dft", "known_error": "Its classing of a given order agreed with a second analysis for all 137 antiferromagnets in our tests, so it is as sure as the calculated order and structure."}, "notes": ["In the calculated order, spins are parallel out to 2.87 Å, and opposed in all of the Ti2–Ti2 pairs at 3.52 Å and in all of the Ti1–Ti2 pairs at 3.82 Å. An element's sites are numbered as they come in the structure. The real crystal's pattern can be another.", "The values leave out spin–orbit coupling.", "The remaining notes are on the crystal's structure and ground state.", "r²SCAN can give a metal moments that are too large, or that the real one lacks, and can choose the wrong order."], "caution": "The crystal's structure or ground state is in some doubt; see the notes after the results.", "values": {"is_altermagnet": false, "largest_spin_moment_within_a_sphere_μB": 0.69}, "structure": {"cell": {"a": 2.868, "c": 11.171}, "sites": [["Ti", "1a", 0, 0, 0], ["Ti", "2g", 0, 0, 0.3423], ["Ir", "1d", 0.5, 0.5, 0.5], ["Pd", "2h", 0.5, 0.5, 0.1697]], "relaxed_in": "r²SCAN", "starting_structure": "a calculated one from the Alexandria database"}, "ground_state": {"method": "r²SCAN", "program": "dft", "energy_above_hull_meV_per_atom": 38, "magnetic_order": "antiferromagnetic", "kind_of_order_is_decided_in_this_method": false}, "notes_on_the_results": {"notes": ["It isn't an altermagnet, since a translation takes one spin's atoms to the other's, which makes the two spins' bands the same at every k-point. None of the orders that were searched is one.", "The remaining notes are on the crystal's structure and ground state.", "The magnetic order is undecided, since the lowest states are too close to rank with confidence."]}}